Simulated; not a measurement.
{"formula": "K3La3ZrS8", "space_group": "R-3m", "property": "effective masses", "method": {"name": "r²SCAN+rVV10 without spin–orbit coupling or phonons, as the bare bands' conductivity masses, averaged over each edge's carriers at 300 K", "program": "The DFT code and BoltzTraP2 26.3.1", "known_error": "In our tests against HSE06 with spin–orbit coupling, r²SCAN's mean masses were 8% off for the electrons of 12 semiconductors and 13% off for the holes of nine, which were mostly too light."}, "notes": ["A carrier's mass is the harmonic mean over directions.", "The distance to the next band is the least at one k-point, among the states within 0.1 eV of the edge.", "Spin–orbit coupling splits a degenerate valence top, and can make the holes' density-of-states mass lighter.", "The remaining notes are on the crystal's structure and ground state.", "The gap in r²SCAN+rVV10 is typically 20 to 30% too narrow, by our tests."], "values": {"electron_mass_mₑ": 0.84, "electron_masses_by_direction_mₑ": {"in the ab plane": 0.65, "along c": 2.0}, "electron_density_of_states_mass_mₑ": 0.88, "effective_density_of_conduction_states_at_300_K_per_cm3": 2.1e+19, "conduction_bottom_at": "Γ", "distance_to_the_next_conduction_band_eV": 0.3, "hole_mass_mₑ": 2.0, "hole_masses_by_direction_mₑ": {"in the ab plane": 1.6, "along c": 5.0}, "hole_density_of_states_mass_mₑ": 3.9, "effective_density_of_valence_states_at_300_K_per_cm3": 1.9e+20, "valence_top_at": "Γ", "distance_to_the_next_valence_band_eV": 0.0}, "structure": {"cell": {"a": 8.303, "c": 22.014}, "sites": [["K", "9d", 0.5, 0, 0.5], ["La", "9e", 0.5, 0, 0], ["Zr", "3a", 0, 0, 0], ["S", "6c", 0, 0, 0.262], ["S", "18h", 0.1514, 0.8486, 0.0656]], "relaxed_in": "r²SCAN+rVV10", "starting_structure": "a calculated one from the Alexandria database"}, "ground_state": {"method": "r²SCAN+rVV10", "program": "dft", "energy_above_hull_meV_per_atom": 34, "magnetic_order": "none"}, "notes_on_the_results": {"notes": ["Two bands meet at the valence top, to within 5 meV."]}, "run_times": {"this_property": ["r²SCAN+rVV10 single point with band energies, 6 runs (15 atoms, 25 k-points): from 8 s (bands at 19 k-points) to 27 s (bands at 320 k-points) on 16 vCPUs (AMD EPYC), summing to 2.0 min.", "BoltzTraP2, band interpolation and Boltzmann transport (15 atoms, 9 bands, 459 irreducible k-points): 13 s on 4 vCPUs (AMD EPYC).", "Together these used 32 vCPU-minutes."]}}